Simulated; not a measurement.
{"material": "amorphous Al₀.₉Ga₀.₁O₁.₅ on GaN", "family": "amorphous insulators on GaN and silicon carbide", "design": {"channel": "GaN", "host": "Al", "guest": "Ga", "share": 0.1, "nitrogen": 0}, "what": "one periodic stack of amorphous Al₀.₉Ga₀.₁O₁.₅ and GaN(0001), with two interfaces", "formula": "Al47Ga125H18N120O87", "method": "Quenched from the melt with the learned potential PET-MAD, and partly relaxed in r²SCAN with the channel's inner planes held. The barriers use this stack's line-up, HSE06 edges for the channel, and dielectric-dependent PBE0 edges for the vibrating glass. The channel is two mirrored halves, whose backs are capped with hydrogen and face each other across a gap.", "check_against_measurements": {"summary": "Barriers for holes were compared with 18 photoemission values from three groups, mostly of simple oxides on GaN. A change of insulator within one group's values was 0.63 eV off, against 1.03 eV for predicting no change, but among the metal oxides alone it was hardly better than predicting no change. Barriers for electrons failed the same check (1.6 eV off, no better than no change), and oxynitrides, the interface's own dipole and the other properties are unchecked.", "properties": {"barrier for holes": {"bar": "missed, with an error in a change of 0.63 eV, where 0.5 was allowed and predicting no change gives 1.03", "least_change_taken_as_resolved": "0.65 eV"}}, "failed": {"barrier for electrons": "an error in a change of 1.63 eV, against a bar of 0.50 and 1.60 for predicting no change"}}, "known_limit": "Against 12 measured cases on GaN and SiC, ten of this method's conduction edges were within about 0.8 eV, as often high as low. MgO's was about 3 eV too low, and that of an oxide of Al and Ti 1.5 eV too high. So a change in the barrier for electrons between insulators was no better than predicting none.", "caveats": ["By our own rule, a cell is partly crystallised if its cations' strongest Bragg peak is over half a perfect crystal's. Glassy ones have 0.15 to 0.4 of it, and some lie between.", "The hybrid's gaps of these glasses can miss those of real films by about 2 eV either way. Silica's is 9.9 eV against a measured 8.9 (Afanas'ev and Stesmans, 2000), and MgO's barriers on GaN are 2.3 eV for holes and 0.1 for electrons, against a measured 1.2 and 2.8 (Supardan and colleagues, 2019)."], "against_photoemission": "This very pair wasn't compared. In the check's Al₂O₃ on GaN, the insulator's conduction edge over the channel's valence edge is 0.13 eV above the median of 3 series of measurements (whose values span 0.8 eV), and the barrier for holes is within 0.1 eV of the median of 2 series of measurements (whose values span 0.8 eV). This design may miss by another amount.", "quench_ps": 13.8, "partly_crystallised": false, "strongest_bragg_peak_of_the_cations": 0.277, "barriers_ev": {"electrons": 2.806, "holes": 0.835}, "r2scan_gap_at_one_k_point_ev": 1.604, "largest_force_left_ev_angstrom": 0.062, "structure_from_learned_potential": {"lattice_angstrom": [[9.567, 5.524, 0.0], [-9.567, 5.524, 0.0], [0.0, 0.0, 45.879]], "sites_fractional": [["Ga", 0.0026, 0.5021, 0.6103], ["Ga", 0.1658, 0.8333, 0.6076], ["Ga", 0.9935, 0.9977, 0.616], ["Ga", 0.1585, 0.3355, 0.6111], ["Ga", 0.3521, 0.6767, 0.61], ["Ga", 0.3309, 0.1695, 0.6145], ["Ga", 0.4873, 0.4938, 0.6126], ["Ga", 0.6492, 0.8249, 0.6117], ["Ga", 0.5046, 0.0101, 0.6088], ["Ga", 0.6653, 0.3393, 0.6126], ["Ga", 0.8338, 0.6683, 0.6109], ["Ga", 0.8291, 0.1697, 0.612], ["N", 0.1744, 0.6673, 0.5976], ["N", 0.3313, 0.0046, 0.5973], ["N", 0.1619, 0.1667, 0.6003], ["N", 0.3278, 0.5006, 0.5968], ["N", 0.501, 0.8455, 0.5942], ["N", 0.4964, 0.3316, 0.5983], ["N", 0.6619, 0.6621, 0.5992], ["N", 0.8243, 0.9961, 0.6004], ["N", 0.6689, 0.1768, 0.5969], ["N", 0.8341, 0.5018, 0.5975], ["N", 0.9976, 0.8357, 0.5976], ["N", 0.9944, 0.3328, 0.5965], ["Ga", 0.1681, 0.6661, 0.5546], ["Ga", 0.3338, 0.0017, 0.5548], ["Ga", 0.1662, 0.166, 0.5563], ["Ga", 0.3326, 0.4998, 0.5546], ["Ga", 0.5002, 0.8348, 0.5531], ["Ga", 0.4994, 0.3324, 0.5556], ["Ga", 0.6657, 0.6656, 0.5555], ["Ga", 0.8323, 0.9995, 0.5563], ["Ga", 0.6677, 0.1687, 0.5547], ["Ga", 0.8329, 0.4994, 0.5549], ["Ga", 0.999, 0.8342, 0.5549], ["Ga", 0.9992, 0.333, 0.5545], ["N", 0.0, 0.5, 0.541], ["N", 0.1667, 0.8333, 0.541], ["N", 0.0, 0.0, 0.541], ["N", 0.1667, 0.3333, 0.541], ["N", 0.3333, 0.6667, 0.541], ["N", 0.3333, 0.1667, 0.541], ["N", 0.5, 0.5, 0.541], ["N", 0.6667, 0.8333, 0.541], ["N", 0.5, 0.0, 0.541], ["N", 0.6667, 0.3333, 0.541], ["N", 0.8333, 0.6667, 0.541], ["N", 0.8333, 0.1667, 0.541], ["Ga", 0.0, 0.5, 0.4983], ["Ga", 0.1667, 0.8333, 0.4983], ["Ga", 0.0, 0.0, 0.4983], ["Ga", 0.1667, 0.3333, 0.4983], ["Ga", 0.3333, 0.6667, 0.4983], ["Ga", 0.3333, 0.1667, 0.4983], ["Ga", 0.5, 0.5, 0.4983], ["Ga", 0.6667, 0.8333, 0.4983], ["Ga", 0.5, 0.0, 0.4983], ["Ga", 0.6667, 0.3333, 0.4983], ["Ga", 0.8333, 0.6667, 0.4983], ["Ga", 0.8333, 0.1667, 0.4983], ["N", 0.1667, 0.6667, 0.4844], ["N", 0.3333, 1.0, 0.4844], ["N", 0.1667, 0.1667, 0.4844], ["N", 0.3333, 0.5, 0.4844], ["N", 0.5, 0.8333, 0.4844], ["N", 0.5, 0.3333, 0.4844], ["N", 0.6667, 0.6667, 0.4844], ["N", 0.8333, 1.0, 0.4844], ["N", 0.6667, 0.1667, 0.4844], ["N", 0.8333, 0.5, 0.4844], ["N", 0.0, 0.8333, 0.4844], ["N", 1.0, 0.3333, 0.4844], ["Ga", 0.1667, 0.6667, 0.4417], ["Ga", 0.3333, 1.0, 0.4417], ["Ga", 0.1667, 0.1667, 0.4417], ["Ga", 0.3333, 0.5, 0.4417], ["Ga", 0.5, 0.8333, 0.4417], ["Ga", 0.5, 0.3333, 0.4417], ["Ga", 0.6667, 0.6667, 0.4417], ["Ga", 0.8333, 1.0, 0.4417], ["Ga", 0.6667, 0.1667, 0.4417], ["Ga", 0.8333, 0.5, 0.4417], ["Ga", 0.0, 0.8333, 0.4417], ["Ga", 1.0, 0.3333, 0.4417], ["N", 0.0, 0.5, 0.4278], ["N", 0.1667, 0.8333, 0.4278], ["N", 0.0, 0.0, 0.4278], ["N", 0.1667, 0.3333, 0.4278], ["N", 0.3333, 0.6667, 0.4278], ["N", 0.3333, 0.1667, 0.4278], ["N", 0.5, 0.5, 0.4278], ["N", 0.6667, 0.8333, 0.4278], ["N", 0.5, 0.0, 0.4278], ["N", 0.6667, 0.3333, 0.4278], ["N", 0.8333, 0.6667, 0.4278], ["N", 0.8333, 0.1667, 0.4278], ["Ga", 0.0, 0.5, 0.3851], ["Ga", 0.1667, 0.8333, 0.3851], ["Ga", 0.0, 0.0, 0.3851], ["Ga", 0.1667, 0.3333, 0.3851], ["Ga", 0.3333, 0.6667, 0.3851], ["Ga", 0.3333, 0.1667, 0.3851], ["Ga", 0.5, 0.5, 0.3851], ["Ga", 0.6667, 0.8333, 0.3851], ["Ga", 0.5, 0.0, 0.3851], ["Ga", 0.6667, 0.3333, 0.3851], ["Ga", 0.8333, 0.6667, 0.3851], ["Ga", 0.8333, 0.1667, 0.3851], ["N", 0.1667, 0.6667, 0.3712], ["N", 0.3333, 1.0, 0.3712], ["N", 0.1667, 0.1667, 0.3712], ["N", 0.3333, 0.5, 0.3712], ["N", 0.5, 0.8333, 0.3712], ["N", 0.5, 0.3333, 0.3712], ["N", 0.6667, 0.6667, 0.3712], ["N", 0.8333, 1.0, 0.3712], ["N", 0.6667, 0.1667, 0.3712], ["N", 0.8333, 0.5, 0.3712], ["N", 0.0, 0.8333, 0.3712], ["N", 1.0, 0.3333, 0.3712], ["H", 0.3333, 1.0, 0.3489], ["H", 0.1667, 0.1667, 0.3489], ["H", 0.3333, 0.5, 0.3489], ["H", 0.5, 0.8333, 0.3489], ["H", 0.6667, 0.6667, 0.3489], ["H", 0.6667, 0.1667, 0.3489], ["H", 0.8333, 0.5, 0.3489], ["H", 0.0, 0.8333, 0.3489], ["H", 1.0, 0.3333, 0.3489], ["Ga", 0.9993, 0.4982, 0.0019], ["Ga", 0.1688, 0.8377, 0.0013], ["Ga", 0.9985, 0.0021, 0.0019], ["Ga", 0.1729, 0.3281, 0.9965], ["Ga", 0.3321, 0.6642, 0.9992], ["Ga", 0.3441, 0.1742, 0.9992], ["Ga", 0.5097, 0.5005, 0.0002], ["Ga", 0.6641, 0.8332, 0.0041], ["Ga", 0.5025, 0.9995, 0.9997], ["Ga", 0.6673, 0.3334, 0.0012], ["Ga", 0.8411, 0.6734, 0.0014], ["Ga", 0.8369, 0.1692, 0.0015], ["N", 0.1666, 0.6677, 0.0136], ["N", 0.3369, 0.0036, 0.013], ["N", 0.1714, 0.1661, 0.0134], ["N", 0.3371, 0.4972, 0.0112], ["N", 0.4942, 0.8293, 0.0151], ["N", 0.5059, 0.3363, 0.0156], ["N", 0.6714, 0.6685, 0.0153], ["N", 0.8326, 0.0023, 0.0151], ["N", 0.67, 0.1678, 0.0143], ["N", 0.8348, 0.5024, 0.0143], ["N", 0.005, 0.8394, 0.0153], ["N", 0.0095, 0.3352, 0.0133], ["Ga", 0.1672, 0.6671, 0.0567], ["Ga", 0.3341, 0.0012, 0.0562], ["Ga", 0.1681, 0.1674, 0.0563], ["Ga", 0.3336, 0.4992, 0.0555], ["Ga", 0.4983, 0.8327, 0.0572], ["Ga", 0.5007, 0.3337, 0.0573], ["Ga", 0.667, 0.6661, 0.0573], ["Ga", 0.8335, 0.0006, 0.0576], ["Ga", 0.6668, 0.1666, 0.0568], ["Ga", 0.8331, 0.5002, 0.057], ["Ga", 0.0007, 0.8341, 0.0574], ["Ga", 0.0023, 0.3336, 0.0565], ["N", 0.0, 0.5, 0.0706], ["N", 0.1667, 0.8333, 0.0706], ["N", 0.0, 0.0, 0.0706], ["N", 0.1667, 0.3333, 0.0706], ["N", 0.3333, 0.6667, 0.0706], ["N", 0.3333, 0.1667, 0.0706], ["N", 0.5, 0.5, 0.0706], ["N", 0.6667, 0.8333, 0.0706], ["N", 0.5, 0.0, 0.0706], ["N", 0.6667, 0.3333, 0.0706], ["N", 0.8333, 0.6667, 0.0706], ["N", 0.8333, 0.1667, 0.0706], ["Ga", 0.0, 0.5, 0.1132], ["Ga", 0.1667, 0.8333, 0.1132], ["Ga", 0.0, 0.0, 0.1132], ["Ga", 0.1667, 0.3333, 0.1132], ["Ga", 0.3333, 0.6667, 0.1132], ["Ga", 0.3333, 0.1667, 0.1132], ["Ga", 0.5, 0.5, 0.1132], ["Ga", 0.6667, 0.8333, 0.1132], ["Ga", 0.5, 0.0, 0.1132], ["Ga", 0.6667, 0.3333, 0.1132], ["Ga", 0.8333, 0.6667, 0.1132], ["Ga", 0.8333, 0.1667, 0.1132], ["N", 0.1667, 0.6667, 0.1272], ["N", 0.3333, 1.0, 0.1272], ["N", 0.1667, 0.1667, 0.1272], ["N", 0.3333, 0.5, 0.1272], ["N", 0.5, 0.8333, 0.1272], ["N", 0.5, 0.3333, 0.1272], ["N", 0.6667, 0.6667, 0.1272], ["N", 0.8333, 1.0, 0.1272], ["N", 0.6667, 0.1667, 0.1272], ["N", 0.8333, 0.5, 0.1272], ["N", 0.0, 0.8333, 0.1272], ["N", 1.0, 0.3333, 0.1272], ["Ga", 0.1667, 0.6667, 0.1698], ["Ga", 0.3333, 1.0, 0.1698], ["Ga", 0.1667, 0.1667, 0.1698], ["Ga", 0.3333, 0.5, 0.1698], ["Ga", 0.5, 0.8333, 0.1698], ["Ga", 0.5, 0.3333, 0.1698], ["Ga", 0.6667, 0.6667, 0.1698], ["Ga", 0.8333, 1.0, 0.1698], ["Ga", 0.6667, 0.1667, 0.1698], ["Ga", 0.8333, 0.5, 0.1698], ["Ga", 0.0, 0.8333, 0.1698], ["Ga", 1.0, 0.3333, 0.1698], ["N", 0.0, 0.5, 0.1838], ["N", 0.1667, 0.8333, 0.1838], ["N", 0.0, 0.0, 0.1838], ["N", 0.1667, 0.3333, 0.1838], ["N", 0.3333, 0.6667, 0.1838], ["N", 0.3333, 0.1667, 0.1838], ["N", 0.5, 0.5, 0.1838], ["N", 0.6667, 0.8333, 0.1838], ["N", 0.5, 0.0, 0.1838], ["N", 0.6667, 0.3333, 0.1838], ["N", 0.8333, 0.6667, 0.1838], ["N", 0.8333, 0.1667, 0.1838], ["Ga", 0.0, 0.5, 0.2264], ["Ga", 0.1667, 0.8333, 0.2264], ["Ga", 0.0, 0.0, 0.2264], ["Ga", 0.1667, 0.3333, 0.2264], ["Ga", 0.3333, 0.6667, 0.2264], ["Ga", 0.3333, 0.1667, 0.2264], ["Ga", 0.5, 0.5, 0.2264], ["Ga", 0.6667, 0.8333, 0.2264], ["Ga", 0.5, 0.0, 0.2264], ["Ga", 0.6667, 0.3333, 0.2264], ["Ga", 0.8333, 0.6667, 0.2264], ["Ga", 0.8333, 0.1667, 0.2264], ["N", 0.1667, 0.6667, 0.2404], ["N", 0.3333, 1.0, 0.2404], ["N", 0.1667, 0.1667, 0.2404], ["N", 0.3333, 0.5, 0.2404], ["N", 0.5, 0.8333, 0.2404], ["N", 0.5, 0.3333, 0.2404], ["N", 0.6667, 0.6667, 0.2404], ["N", 0.8333, 1.0, 0.2404], ["N", 0.6667, 0.1667, 0.2404], ["N", 0.8333, 0.5, 0.2404], ["N", 0.0, 0.8333, 0.2404], ["N", 1.0, 0.3333, 0.2404], ["H", 0.3333, 1.0, 0.2626], ["H", 0.1667, 0.1667, 0.2626], ["H", 0.3333, 0.5, 0.2626], ["H", 0.5, 0.8333, 0.2626], ["H", 0.6667, 0.6667, 0.2626], ["H", 0.6667, 0.1667, 0.2626], ["H", 0.8333, 0.5, 0.2626], ["H", 0.0, 0.8333, 0.2626], ["H", 1.0, 0.3333, 0.2626], ["O", 0.4891, 0.3915, 0.8472], ["Al", 0.8266, 0.2774, 0.8349], ["O", 0.244, 0.7205, 0.7368], ["O", 0.7322, 0.8788, 0.8645], ["O", 0.8644, 0.2002, 0.9606], ["O", 0.1505, 0.9799, 0.7016], ["O", 0.7454, 0.1244, 0.8604], ["Al", 0.0178, 0.6773, 0.664], ["O", 0.2316, 0.1615, 0.8074], ["O", 0.5946, 0.4754, 0.7428], ["Al", 0.8279, 0.332, 0.9467], ["Al", 0.7998, 0.1324, 0.8954], ["Al", 0.6897, 0.6904, 0.9499], ["O", 0.4767, 0.9679, 0.7474], ["O", 0.7307, 0.4718, 0.7967], ["O", 0.8288, 0.2163, 0.6508], ["Al", 0.1013, 0.4656, 0.828], ["Ga", 0.2978, 0.1627, 0.6938], ["O", 0.8552, 0.7231, 0.9621], ["O", 0.1709, 0.8452, 0.8685], ["Al", 0.6229, 0.817, 0.7774], ["Al", 0.5048, 0.9383, 0.71], ["Al", 0.8156, 0.6566, 0.8952], ["Al", 0.7063, 0.6521, 0.7237], ["O", 0.9708, 0.976, 0.6547], ["O", 0.9426, 0.4881, 0.7488], ["O", 0.8026, 0.2873, 0.9097], ["Al", 0.2863, 0.4184, 0.6704], ["O", 0.4304, 0.4324, 0.7834], ["Al", 0.4061, 0.4394, 0.8795], ["O", 0.6598, 0.3549, 0.6545], ["O", 0.3413, 0.9087, 0.6955], ["O", 0.0737, 0.4103, 0.7062], ["O", 0.172, 0.8215, 0.6483], ["O", 0.5052, 0.7248, 0.6409], ["O", 0.8503, 0.6508, 0.6514], ["Al", 0.514, 0.6944, 0.6787], ["Al", 0.2428, 0.0898, 0.7719], ["Al", 0.7982, 0.1479, 0.7717], ["O", 0.073, 0.8834, 0.8165], ["Al", 0.9816, 0.3647, 0.6703], ["Al", 0.9836, 0.9657, 0.6916], ["Al", 0.7862, 0.4107, 0.8876], ["O", 0.1163, 0.0692, 0.865], ["O", 0.5116, 0.9846, 0.9612], ["O", 0.7235, 0.2316, 0.7517], ["Ga", 0.3364, 0.3459, 0.8216], ["Al", 0.4324, 0.3224, 0.7484], ["O", 0.6379, 0.8066, 0.9644], ["Al", 0.543, 0.1556, 0.74], ["Al", 0.6711, 0.4825, 0.8343], ["O", 0.6129, 0.6132, 0.6875], ["Al", 0.6169, 0.7857, 0.8929], ["O", 0.9703, 0.9945, 0.9612], ["O", 0.704, 0.7144, 0.9132], ["O", 0.6007, 0.1163, 0.7029], ["O", 0.2427, 0.2918, 0.6965], ["O", 0.962, 0.2489, 0.7536], ["Al", 0.1085, 0.6702, 0.8784], ["Al", 0.9024, 0.5142, 0.7856], ["Al", 0.6885, 0.2187, 0.6726], ["O", 0.703, 0.4725, 0.9119], ["O", 0.9756, 0.4916, 0.9602], ["O", 0.245, 0.3376, 0.8584], ["O", 0.7811, 0.5506, 0.7051], ["O", 0.0119, 0.5227, 0.6514], ["Al", 0.6568, 0.72, 0.842], ["O", 0.5685, 0.5175, 0.961], ["Al", 0.0645, 0.2118, 0.8643], ["O", 0.3179, 0.4681, 0.9099], ["O", 0.9572, 0.0913, 0.8332], ["O", 0.2409, 0.464, 0.8098], ["Al", 0.6957, 0.5207, 0.6722], ["O", 0.9412, 0.4094, 0.8084], ["Al", 0.2802, 0.2257, 0.9334], ["O", 0.0423, 0.677, 0.7953], ["O", 0.5678, 0.8321, 0.7017], ["Al", 0.336, 0.9685, 0.6607], ["Al", 0.3467, 0.8257, 0.769], ["Al", 0.768, 0.0091, 0.8348], ["O", 0.3197, 0.1193, 0.6546], ["O", 0.9998, 0.3328, 0.8543], ["O", 0.2426, 0.2182, 0.7488], ["O", 0.837, 0.3376, 0.6946], ["O", 0.7601, 0.6368, 0.8587], ["O", 0.9771, 0.1703, 0.9015], ["Al", 0.3421, 0.5328, 0.7783], ["Al", 0.0808, 0.0377, 0.8265], ["O", 0.4375, 0.182, 0.7684], ["Al", 0.1646, 0.785, 0.8239], ["O", 0.2806, 0.6364, 0.9597], ["O", 0.4246, 0.4332, 0.6495], ["O", 0.4782, 0.7695, 0.9162], ["O", 0.7407, 0.3696, 0.8511], ["Al", 0.2278, 0.5682, 0.7193], ["O", 0.6309, 0.6074, 0.8139], ["O", 0.7495, 0.9762, 0.76], ["O", 0.1461, 0.6285, 0.8443], ["O", 0.1655, 0.2739, 0.9558], ["O", 0.1296, 0.3605, 0.6505], ["O", 0.5151, 0.6336, 0.8693], ["O", 0.6774, 0.3296, 0.9605], ["O", 0.2534, 0.469, 0.7457], ["O", 0.3176, 0.8574, 0.8043], ["O", 0.3949, 0.2348, 0.9614], ["Al", 0.5785, 0.9016, 0.9418], ["O", 0.0548, 0.7037, 0.7016], ["O", 0.4263, 0.3201, 0.9099], ["O", 0.9838, 0.0933, 0.7156], ["O", 0.4552, 0.2319, 0.7159], ["O", 0.7636, 0.1366, 0.8086], ["O", 0.1866, 0.6479, 0.91], ["O", 0.7101, 0.9845, 0.9165], ["O", 0.1295, 0.8139, 0.9604], ["Al", 0.3224, 0.6135, 0.9215], ["Ga", 0.1232, 0.2711, 0.7311], ["Al", 0.8912, 0.3306, 0.7304], ["O", 0.9343, 0.5782, 0.8893], ["Al", 0.024, 0.8181, 0.7783], ["Al", 0.8906, 0.9633, 0.7435], ["Al", 0.1978, 0.8545, 0.7197], ["O", 0.0068, 0.9714, 0.7711], ["O", 0.6682, 0.8531, 0.8142], ["Al", 0.56, 0.3753, 0.938], ["Al", 0.019, 0.8783, 0.9435], ["O", 0.9718, 0.8163, 0.9076], ["O", 0.8489, 0.8341, 0.7147], ["Ga", 0.9873, 0.1505, 0.9411], ["Al", 0.6323, 0.548, 0.7788], ["O", 0.1955, 0.9125, 0.7572], ["O", 0.1704, 0.0444, 0.9235], ["O", 0.8909, 0.6885, 0.7554], ["O", 0.6669, 0.7075, 0.7588], ["Al", 0.1213, 0.9514, 0.8882], ["O", 0.333, 0.581, 0.6879], ["Al", 0.9226, 0.6042, 0.7271], ["O", 0.5097, 0.0301, 0.6486], ["O", 0.4356, 0.7204, 0.7753], ["Ga", 0.1277, 0.6561, 0.9467]]}, "structure_after_r2scan": {"lattice_angstrom": [[9.567, 5.524, 0.0], [-9.567, 5.524, 0.0], [0.0, 0.0, 45.879]], "sites_fractional": [["Ga", 0.0015, 0.4995, 0.6102], ["Ga", 0.1662, 0.8327, 0.6078], ["Ga", 0.9932, 0.9954, 0.6164], ["Ga", 0.1588, 0.3338, 0.6115], ["Ga", 0.3498, 0.6742, 0.61], ["Ga", 0.3313, 0.1699, 0.6155], ["Ga", 0.4842, 0.4909, 0.6128], ["Ga", 0.6483, 0.8219, 0.612], ["Ga", 0.5041, 0.009, 0.6089], ["Ga", 0.6652, 0.3366, 0.6123], ["Ga", 0.834, 0.6664, 0.611], ["Ga", 0.8289, 0.1673, 0.6114], ["N", 0.1729, 0.6659, 0.5975], ["N", 0.3314, 0.0042, 0.5974], ["N", 0.1615, 0.1647, 0.6005], ["N", 0.3264, 0.4995, 0.5965], ["N", 0.5005, 0.8435, 0.5946], ["N", 0.4966, 0.3304, 0.5982], ["N", 0.6613, 0.6595, 0.5994], ["N", 0.8243, 0.9935, 0.6004], ["N", 0.6682, 0.1745, 0.5965], ["N", 0.8337, 0.5, 0.5973], ["N", 0.9976, 0.8341, 0.5977], ["N", 0.9947, 0.3315, 0.5963], ["Ga", 0.168, 0.6659, 0.5548], ["Ga", 0.3338, 0.0019, 0.555], ["Ga", 0.1662, 0.1657, 0.5567], ["Ga", 0.3323, 0.4996, 0.5546], ["Ga", 0.5002, 0.8348, 0.5534], ["Ga", 0.4992, 0.3321, 0.5558], ["Ga", 0.6656, 0.6651, 0.5558], ["Ga", 0.8323, 0.9989, 0.5565], ["Ga", 0.6675, 0.1685, 0.5546], ["Ga", 0.8328, 0.4993, 0.555], ["Ga", 0.999, 0.8341, 0.5551], ["Ga", 0.9995, 0.3331, 0.5546], ["N", 0.0, 0.5, 0.541], ["N", 0.1667, 0.8333, 0.541], ["N", 0.0, 0.0, 0.541], ["N", 0.1667, 0.3333, 0.541], ["N", 0.3333, 0.6667, 0.541], ["N", 0.3333, 0.1667, 0.541], ["N", 0.5, 0.5, 0.541], ["N", 0.6667, 0.8333, 0.541], ["N", 0.5, 0.0, 0.541], ["N", 0.6667, 0.3333, 0.541], ["N", 0.8333, 0.6667, 0.541], ["N", 0.8333, 0.1667, 0.541], ["Ga", 0.0, 0.5, 0.4983], ["Ga", 0.1667, 0.8333, 0.4983], ["Ga", 0.0, 0.0, 0.4983], ["Ga", 0.1667, 0.3333, 0.4983], ["Ga", 0.3333, 0.6667, 0.4983], ["Ga", 0.3333, 0.1667, 0.4983], ["Ga", 0.5, 0.5, 0.4983], ["Ga", 0.6667, 0.8333, 0.4983], ["Ga", 0.5, 0.0, 0.4983], ["Ga", 0.6667, 0.3333, 0.4983], ["Ga", 0.8333, 0.6667, 0.4983], ["Ga", 0.8333, 0.1667, 0.4983], ["N", 0.1667, 0.6667, 0.4844], ["N", 0.3333, 1.0, 0.4844], ["N", 0.1667, 0.1667, 0.4844], ["N", 0.3333, 0.5, 0.4844], ["N", 0.5, 0.8333, 0.4844], ["N", 0.5, 0.3333, 0.4844], ["N", 0.6667, 0.6667, 0.4844], ["N", 0.8333, 1.0, 0.4844], ["N", 0.6667, 0.1667, 0.4844], ["N", 0.8333, 0.5, 0.4844], ["N", 0.0, 0.8333, 0.4844], ["N", 1.0, 0.3333, 0.4844], ["Ga", 0.1667, 0.6667, 0.4417], ["Ga", 0.3333, 1.0, 0.4417], ["Ga", 0.1667, 0.1667, 0.4417], ["Ga", 0.3333, 0.5, 0.4417], ["Ga", 0.5, 0.8333, 0.4417], ["Ga", 0.5, 0.3333, 0.4417], ["Ga", 0.6667, 0.6667, 0.4417], ["Ga", 0.8333, 1.0, 0.4417], ["Ga", 0.6667, 0.1667, 0.4417], ["Ga", 0.8333, 0.5, 0.4417], ["Ga", 0.0, 0.8333, 0.4417], ["Ga", 1.0, 0.3333, 0.4417], ["N", 0.0, 0.5, 0.4278], ["N", 0.1667, 0.8333, 0.4278], ["N", 0.0, 0.0, 0.4278], ["N", 0.1667, 0.3333, 0.4278], ["N", 0.3333, 0.6667, 0.4278], ["N", 0.3333, 0.1667, 0.4278], ["N", 0.5, 0.5, 0.4278], ["N", 0.6667, 0.8333, 0.4278], ["N", 0.5, 0.0, 0.4278], ["N", 0.6667, 0.3333, 0.4278], ["N", 0.8333, 0.6667, 0.4278], ["N", 0.8333, 0.1667, 0.4278], ["Ga", 0.0, 0.5, 0.3851], ["Ga", 0.1667, 0.8333, 0.3851], ["Ga", 0.0, 0.0, 0.3851], ["Ga", 0.1667, 0.3333, 0.3851], ["Ga", 0.3333, 0.6667, 0.3851], ["Ga", 0.3333, 0.1667, 0.3851], ["Ga", 0.5, 0.5, 0.3851], ["Ga", 0.6667, 0.8333, 0.3851], ["Ga", 0.5, 0.0, 0.3851], ["Ga", 0.6667, 0.3333, 0.3851], ["Ga", 0.8333, 0.6667, 0.3851], ["Ga", 0.8333, 0.1667, 0.3851], ["N", 0.1667, 0.6667, 0.3712], ["N", 0.3333, 1.0, 0.3712], ["N", 0.1667, 0.1667, 0.3712], ["N", 0.3333, 0.5, 0.3712], ["N", 0.5, 0.8333, 0.3712], ["N", 0.5, 0.3333, 0.3712], ["N", 0.6667, 0.6667, 0.3712], ["N", 0.8333, 1.0, 0.3712], ["N", 0.6667, 0.1667, 0.3712], ["N", 0.8333, 0.5, 0.3712], ["N", 0.0, 0.8333, 0.3712], ["N", 1.0, 0.3333, 0.3712], ["H", 0.3333, 1.0, 0.3489], ["H", 0.1667, 0.1667, 0.3489], ["H", 0.3333, 0.5, 0.3489], ["H", 0.5, 0.8333, 0.3489], ["H", 0.6667, 0.6667, 0.3489], ["H", 0.6667, 0.1667, 0.3489], ["H", 0.8333, 0.5, 0.3489], ["H", 0.0, 0.8333, 0.3489], ["H", 1.0, 0.3333, 0.3489], ["Ga", 0.9989, 0.4971, 0.0013], ["Ga", 0.1695, 0.8363, 0.0004], ["Ga", 0.999, 0.001, 0.002], ["Ga", 0.1705, 0.3277, 0.9969], ["Ga", 0.3315, 0.6611, 0.9994], ["Ga", 0.343, 0.1764, 0.9976], ["Ga", 0.5102, 0.4989, 0.9992], ["Ga", 0.6643, 0.832, 0.0036], ["Ga", 0.5008, 0.9968, 0.9988], ["Ga", 0.6668, 0.3314, 0.0007], ["Ga", 0.8415, 0.6725, 0.001], ["Ga", 0.836, 0.1669, 0.0009], ["N", 0.1664, 0.6666, 0.0135], ["N", 0.3366, 0.0046, 0.0121], ["N", 0.171, 0.1656, 0.0135], ["N", 0.3378, 0.4954, 0.0116], ["N", 0.4943, 0.8275, 0.0149], ["N", 0.5061, 0.3352, 0.0151], ["N", 0.6715, 0.6673, 0.015], ["N", 0.8326, 0.0011, 0.015], ["N", 0.6686, 0.165, 0.0138], ["N", 0.8345, 0.5011, 0.014], ["N", 0.006, 0.8381, 0.0151], ["N", 0.007, 0.3339, 0.0134], ["Ga", 0.1669, 0.667, 0.0565], ["Ga", 0.3341, 0.0016, 0.0556], ["Ga", 0.1683, 0.1673, 0.056], ["Ga", 0.334, 0.4988, 0.0554], ["Ga", 0.4984, 0.8326, 0.0569], ["Ga", 0.5005, 0.3335, 0.0568], ["Ga", 0.6669, 0.6659, 0.057], ["Ga", 0.8334, 0.0006, 0.0573], ["Ga", 0.6665, 0.1661, 0.0564], ["Ga", 0.8329, 0.5001, 0.0566], ["Ga", 0.0009, 0.834, 0.0571], ["Ga", 0.0018, 0.3334, 0.0563], ["N", 0.0, 0.5, 0.0706], ["N", 0.1667, 0.8333, 0.0706], ["N", 0.0, 0.0, 0.0706], ["N", 0.1667, 0.3333, 0.0706], ["N", 0.3333, 0.6667, 0.0706], ["N", 0.3333, 0.1667, 0.0706], ["N", 0.5, 0.5, 0.0706], ["N", 0.6667, 0.8333, 0.0706], ["N", 0.5, 0.0, 0.0706], ["N", 0.6667, 0.3333, 0.0706], ["N", 0.8333, 0.6667, 0.0706], ["N", 0.8333, 0.1667, 0.0706], ["Ga", 0.0, 0.5, 0.1132], ["Ga", 0.1667, 0.8333, 0.1132], ["Ga", 0.0, 0.0, 0.1132], ["Ga", 0.1667, 0.3333, 0.1132], ["Ga", 0.3333, 0.6667, 0.1132], ["Ga", 0.3333, 0.1667, 0.1132], ["Ga", 0.5, 0.5, 0.1132], ["Ga", 0.6667, 0.8333, 0.1132], ["Ga", 0.5, 0.0, 0.1132], ["Ga", 0.6667, 0.3333, 0.1132], ["Ga", 0.8333, 0.6667, 0.1132], ["Ga", 0.8333, 0.1667, 0.1132], ["N", 0.1667, 0.6667, 0.1272], ["N", 0.3333, 1.0, 0.1272], ["N", 0.1667, 0.1667, 0.1272], ["N", 0.3333, 0.5, 0.1272], ["N", 0.5, 0.8333, 0.1272], ["N", 0.5, 0.3333, 0.1272], ["N", 0.6667, 0.6667, 0.1272], ["N", 0.8333, 1.0, 0.1272], ["N", 0.6667, 0.1667, 0.1272], ["N", 0.8333, 0.5, 0.1272], ["N", 0.0, 0.8333, 0.1272], ["N", 1.0, 0.3333, 0.1272], ["Ga", 0.1667, 0.6667, 0.1698], ["Ga", 0.3333, 1.0, 0.1698], ["Ga", 0.1667, 0.1667, 0.1698], ["Ga", 0.3333, 0.5, 0.1698], ["Ga", 0.5, 0.8333, 0.1698], ["Ga", 0.5, 0.3333, 0.1698], ["Ga", 0.6667, 0.6667, 0.1698], ["Ga", 0.8333, 1.0, 0.1698], ["Ga", 0.6667, 0.1667, 0.1698], ["Ga", 0.8333, 0.5, 0.1698], ["Ga", 0.0, 0.8333, 0.1698], ["Ga", 1.0, 0.3333, 0.1698], ["N", 0.0, 0.5, 0.1838], ["N", 0.1667, 0.8333, 0.1838], ["N", 0.0, 0.0, 0.1838], ["N", 0.1667, 0.3333, 0.1838], ["N", 0.3333, 0.6667, 0.1838], ["N", 0.3333, 0.1667, 0.1838], ["N", 0.5, 0.5, 0.1838], ["N", 0.6667, 0.8333, 0.1838], ["N", 0.5, 0.0, 0.1838], ["N", 0.6667, 0.3333, 0.1838], ["N", 0.8333, 0.6667, 0.1838], ["N", 0.8333, 0.1667, 0.1838], ["Ga", 0.0, 0.5, 0.2264], ["Ga", 0.1667, 0.8333, 0.2264], ["Ga", 0.0, 0.0, 0.2264], ["Ga", 0.1667, 0.3333, 0.2264], ["Ga", 0.3333, 0.6667, 0.2264], ["Ga", 0.3333, 0.1667, 0.2264], ["Ga", 0.5, 0.5, 0.2264], ["Ga", 0.6667, 0.8333, 0.2264], ["Ga", 0.5, 0.0, 0.2264], ["Ga", 0.6667, 0.3333, 0.2264], ["Ga", 0.8333, 0.6667, 0.2264], ["Ga", 0.8333, 0.1667, 0.2264], ["N", 0.1667, 0.6667, 0.2404], ["N", 0.3333, 1.0, 0.2404], ["N", 0.1667, 0.1667, 0.2404], ["N", 0.3333, 0.5, 0.2404], ["N", 0.5, 0.8333, 0.2404], ["N", 0.5, 0.3333, 0.2404], ["N", 0.6667, 0.6667, 0.2404], ["N", 0.8333, 1.0, 0.2404], ["N", 0.6667, 0.1667, 0.2404], ["N", 0.8333, 0.5, 0.2404], ["N", 0.0, 0.8333, 0.2404], ["N", 1.0, 0.3333, 0.2404], ["H", 0.3333, 1.0, 0.2626], ["H", 0.1667, 0.1667, 0.2626], ["H", 0.3333, 0.5, 0.2626], ["H", 0.5, 0.8333, 0.2626], ["H", 0.6667, 0.6667, 0.2626], ["H", 0.6667, 0.1667, 0.2626], ["H", 0.8333, 0.5, 0.2626], ["H", 0.0, 0.8333, 0.2626], ["H", 1.0, 0.3333, 0.2626], ["O", 0.4931, 0.3777, 0.8463], ["Al", 0.8312, 0.2696, 0.8347], ["O", 0.2444, 0.7083, 0.7372], ["O", 0.7242, 0.8654, 0.8641], ["O", 0.8596, 0.1928, 0.96], ["O", 0.1535, 0.9685, 0.7008], ["O", 0.7499, 0.1178, 0.8598], ["Al", 0.0217, 0.6734, 0.6644], ["O", 0.2336, 0.1461, 0.8075], ["O", 0.5959, 0.4665, 0.7426], ["Al", 0.8279, 0.3279, 0.9461], ["Al", 0.7944, 0.1229, 0.8955], ["Al", 0.6959, 0.6919, 0.9492], ["O", 0.4759, 0.9548, 0.7469], ["O", 0.7365, 0.4659, 0.7967], ["O", 0.8251, 0.2099, 0.6499], ["Al", 0.1056, 0.4591, 0.8284], ["Ga", 0.2972, 0.1543, 0.6948], ["O", 0.8597, 0.7232, 0.9618], ["O", 0.194, 0.8504, 0.8743], ["Al", 0.6241, 0.8054, 0.7773], ["Al", 0.5047, 0.9231, 0.7099], ["Al", 0.8255, 0.6588, 0.8947], ["Al", 0.7042, 0.6381, 0.723], ["O", 0.9697, 0.967, 0.655], ["O", 0.9437, 0.4761, 0.7484], ["O", 0.8066, 0.2837, 0.9091], ["Al", 0.2744, 0.4032, 0.6711], ["O", 0.4308, 0.4175, 0.783], ["Al", 0.4145, 0.4231, 0.8785], ["O", 0.6594, 0.348, 0.654], ["O", 0.3416, 0.8936, 0.6953], ["O", 0.0695, 0.4042, 0.7056], ["O", 0.1747, 0.8168, 0.6482], ["O", 0.5038, 0.7167, 0.6411], ["O", 0.8539, 0.6457, 0.6513], ["Al", 0.5107, 0.6791, 0.6787], ["Al", 0.2609, 0.0811, 0.7731], ["Al", 0.7992, 0.136, 0.7713], ["O", 0.0799, 0.8686, 0.8175], ["Al", 0.9757, 0.357, 0.6702], ["Al", 0.9844, 0.9531, 0.6921], ["Al", 0.7973, 0.4126, 0.8873], ["O", 0.1195, 0.0604, 0.8644], ["O", 0.4982, 0.9673, 0.9606], ["O", 0.7261, 0.2199, 0.751], ["Ga", 0.338, 0.332, 0.8216], ["Al", 0.4372, 0.3117, 0.7487], ["O", 0.644, 0.8081, 0.9639], ["Al", 0.5477, 0.1439, 0.7393], ["Al", 0.6759, 0.4746, 0.8341], ["O", 0.61, 0.5965, 0.6862], ["Al", 0.613, 0.7746, 0.893], ["O", 0.9712, 0.9921, 0.9616], ["O", 0.7118, 0.7141, 0.9125], ["O", 0.5987, 0.1004, 0.7025], ["O", 0.235, 0.2776, 0.6973], ["O", 0.9635, 0.2384, 0.7534], ["Al", 0.1222, 0.6722, 0.879], ["Al", 0.9072, 0.5059, 0.7851], ["Al", 0.6819, 0.2038, 0.672], ["O", 0.7172, 0.4754, 0.9124], ["O", 0.9743, 0.488, 0.9597], ["O", 0.2494, 0.3274, 0.8588], ["O", 0.7836, 0.5407, 0.7052], ["O", 0.0105, 0.5172, 0.6512], ["Al", 0.6545, 0.7084, 0.842], ["O", 0.574, 0.5195, 0.9602], ["Al", 0.0654, 0.1994, 0.8641], ["O", 0.3065, 0.4281, 0.9134], ["O", 0.9563, 0.0769, 0.8333], ["O", 0.2423, 0.4535, 0.8098], ["Al", 0.703, 0.5125, 0.672], ["O", 0.9467, 0.4035, 0.8086], ["Al", 0.2875, 0.2556, 0.931], ["O", 0.0535, 0.6675, 0.7932], ["O", 0.5671, 0.8163, 0.7019], ["Al", 0.3368, 0.9636, 0.6617], ["Al", 0.3527, 0.81, 0.7685], ["Al", 0.767, 0.9987, 0.8346], ["O", 0.3202, 0.1137, 0.655], ["O", 0.0061, 0.3246, 0.8541], ["O", 0.2468, 0.2003, 0.7492], ["O", 0.8303, 0.3226, 0.6944], ["O", 0.762, 0.6303, 0.8583], ["O", 0.9705, 0.1568, 0.9015], ["Al", 0.3419, 0.5167, 0.7781], ["Al", 0.079, 0.0214, 0.8262], ["O", 0.4488, 0.1741, 0.7683], ["Al", 0.1729, 0.7721, 0.8213], ["O", 0.2748, 0.6214, 0.9604], ["O", 0.4027, 0.4132, 0.6477], ["O", 0.4718, 0.7377, 0.9181], ["O", 0.749, 0.3661, 0.8511], ["Al", 0.2239, 0.5532, 0.7198], ["O", 0.6278, 0.5957, 0.8136], ["O", 0.7439, 0.9638, 0.759], ["O", 0.1535, 0.6264, 0.8443], ["O", 0.1592, 0.2785, 0.9572], ["O", 0.1206, 0.3493, 0.6506], ["O", 0.5116, 0.6157, 0.8703], ["O", 0.6758, 0.3228, 0.9601], ["O", 0.2507, 0.4522, 0.7456], ["O", 0.3283, 0.851, 0.8031], ["O", 0.3934, 0.2492, 0.9604], ["Al", 0.5666, 0.8856, 0.9411], ["O", 0.0557, 0.6959, 0.7019], ["O", 0.4436, 0.3183, 0.9079], ["O", 0.9836, 0.0739, 0.7176], ["O", 0.4581, 0.2219, 0.7157], ["O", 0.7673, 0.1285, 0.8082], ["O", 0.1847, 0.6213, 0.9098], ["O", 0.6869, 0.9689, 0.9137], ["O", 0.1335, 0.8114, 0.9592], ["Al", 0.3147, 0.5823, 0.9233], ["Ga", 0.1221, 0.2508, 0.7332], ["Al", 0.893, 0.3198, 0.7298], ["O", 0.9447, 0.5816, 0.8882], ["Al", 0.0233, 0.8069, 0.7787], ["Al", 0.8814, 0.9391, 0.7442], ["Al", 0.1999, 0.8446, 0.7201], ["O", 0.9845, 0.9444, 0.7739], ["O", 0.6674, 0.8423, 0.8139], ["Al", 0.5677, 0.3759, 0.9373], ["Al", 0.0237, 0.8811, 0.9433], ["O", 0.979, 0.82, 0.9076], ["O", 0.8478, 0.8175, 0.714], ["Ga", 0.9904, 0.1479, 0.9411], ["Al", 0.6385, 0.5407, 0.7786], ["O", 0.1926, 0.9063, 0.757], ["O", 0.1732, 0.0611, 0.9235], ["O", 0.8908, 0.6733, 0.7562], ["O", 0.672, 0.7, 0.7582], ["Al", 0.136, 0.9572, 0.8898], ["O", 0.3304, 0.5677, 0.6883], ["Al", 0.9242, 0.5942, 0.7274], ["O", 0.5121, 0.0311, 0.6487], ["O", 0.4373, 0.7039, 0.7744], ["Ga", 0.1294, 0.6505, 0.9456]]}, "definitions": "The barrier for holes is the channel's valence edge less the insulator's, and that for electrons is the insulator's conduction edge less the channel's. By our own rule, the glass's valence edge passes over one filled level for every 20 anions, which in oxides usually puts it 0.2 to 0.7 eV under the highest, and with nitrogen can put it further. Its conduction edge passes over up to as many empty levels that are spread over fewer than ten atoms.", "run_times": ["r²SCAN and HSE06 on the channel's crystal (4 atoms): 11 s on 16 vCPUs (Intel Xeon).", "melt, quench and vibrations of the glass with PET-MAD, 6 runs (125 atoms): 2,882 to 3,469 s each on 4 vCPUs (AMD EPYC).", "r²SCAN relaxation of the glass in the DFT code, 6 runs (125 atoms): 82 to 259 s each on 16 vCPUs (AMD EPYC).", "levels of the glass in the DFT code, once with HSE06 and twice with dielectric-dependent PBE0, 6 runs (125 atoms): 186 to 327 s each on 16 vCPUs (AMD EPYC).", "melt and quench of the insulator on the channel with PET-MAD, 10 runs (307 atoms): 750 to 2,864 s each on 16 vCPUs (AMD EPYC, Intel Xeon).", "r²SCAN relaxation of the stack in the DFT code, 10 runs (397 atoms): 287 to 621 s each on 16 vCPUs (AMD EPYC, Intel Xeon)."]}